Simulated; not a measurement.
{"formula": "PtSnBi3", "space_group": "C2/m", "property": "plasma frequency and Fermi velocity", "method": {"name": "r²SCAN+rVV10", "program": "The DFT code and BoltzTraP2 26.3.1", "known_error": "In our tests on 28 metals, its plasma frequencies missed the measured ones by 13% in the median and were mostly too high, most of all in the magnets Fe and FeSn, at 1.7 and 2.6 times the measured."}, "notes": ["BoltzTraP2 interpolated the bands from 1530 irreducible k-points. The sums over the Fermi surface are at 300 K, without spin–orbit coupling. The plasma frequency is Drude's, unscreened. All electrons are taken to have one mean free path λ, which isn't calculated. Correlations that make electrons heavier are left out."], "structure": {"cell": {"a": 10.541, "b": 8.575, "c": 6.986, "beta": 115.16}, "sites": [["Pt", "4i", 0.2058, 0, 0.0209], ["Sn", "4i", 0.0649, 0, 0.2614], ["Bi", "4i", 0.4819, 0, 0.7734], ["Bi", "8j", 0.1837, 0.2324, 0.7248]], "relaxed_in": "r²SCAN+rVV10", "starting_structure": "a calculated one from the Alexandria database"}, "values": {"plasma_frequency_eV": 3.48, "rms_fermi_velocity_1e5_m_per_s": 6.86, "resistivity_times_mean_free_path_1e-16_ohm_m2": 29.6, "lowest_plasma_frequency_eV": 3.2, "highest_plasma_frequency_eV": 3.82, "resistivity_times_mean_free_path_along_best_axis_1e-16_ohm_m2": 25.0, "resistivity_times_mean_free_path_along_worst_axis_1e-16_ohm_m2": 33.6}, "ground_state": {"method": "r²SCAN+rVV10", "program": "dft", "energy_above_hull_meV_per_atom": 153, "magnetic_order": "none"}, "notes_on_the_results": {"notes": ["The plasma frequency is 3.82 eV at 8° from the normal to the ab plane, 3.39 at 8° from a and 3.20 along b, with a root mean square of 3.48. On their own k-mesh, these sums have 0.28 states per eV and atom at the Fermi level.", "The resistivity times λ is 25.0 × 10⁻¹⁶ Ω m² at 9° from c, 31.6 at 9° from the normal to the bc plane and 33.6 along b, with a harmonic mean of 29.6.", "The remaining notes are on the crystal's structure and ground state.", "Spin–orbit coupling takes the ground state's density of states at the Fermi level from 0.29 to 0.37 per eV per atom."]}, "run_times": {"this_property": ["r²SCAN+rVV10 single point with band energies, 7 runs (10 atoms, 175 k-points): from 15 s (bands at 320 k-points) to 56 s (bands at 1,530 k-points) on 16 vCPUs, summing to 3.4 min.", "BoltzTraP2, band interpolation and Boltzmann transport, 4 runs (10 atoms): from 8 s (6 bands, 198 irreducible k-points) to 16 s (7 bands, 1,530 irreducible k-points) on 4 vCPUs (Intel Xeon), summing to 44 s.", "Together these used 58 vCPU-minutes."]}}